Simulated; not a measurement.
{"formula": "YCo3", "space_group": "Cmcm", "property": "electric field gradients and quadrupole couplings", "method": {"name": "r²SCAN", "program": "dft", "known_error": "In our tests on 74 crystals, none a known magnet or with a U, 83 quadrupole couplings lay typically 10% from the measured ones, but small ones can be far off, and in four salts with nearly degenerate d orbitals Fe's Mössbauer splittings were mostly 1.6 to 3 times too large."}, "notes": ["The gradients are for atoms at rest. Vzz is the tensor's principal value of largest size. A coupling is the size of eQVzz/h, for the isotope's tabulated quadrupole moment Q (Stone, IAEA, INDC(NDS)-0833, 2021). A site's number counts its element's sites in the structure's order.", "The gradients are those of the magnetic state, whose order, uneven filling of the orbitals or slight distortion can give a site a gradient or an asymmetry that the structure's symmetry forbids. Where it makes a site's atoms differ, the largest is given. An NQR line leaves out the hyperfine field of that order, which would split it.", "The remaining notes are on the crystal's structure and ground state.", "r²SCAN puts the magnetic metals Cr, Fe and Co too low in energy beside many of their compounds, so one that has been made can seem unstable, most of all where that element is among its competing phases.", "r²SCAN can give a metal moments that are too large, or that the real one lacks, and can choose the wrong order."], "caution": "Some of these results are doubtful; see the notes after them.", "structure": {"cell": {"a": 4.889, "b": 8.975, "c": 16.074}, "sites": [["Y", "4c", 0, 0.3559, 0.25], ["Y", "8f", 0, 0.3371, 0.0384], ["Co", "4a", 0, 0, 0], ["Co", "4c", 0, 0.0258, 0.25], ["Co", "4c", 0, 0.6884, 0.25], ["Co", "8f", 0, 0.1566, 0.629], ["Co", "16h", 0.2466, 0.0927, 0.1274]], "relaxed_in": "r²SCAN", "starting_structure": "a calculated one from the Materials Project"}, "values": {"sites": {"Y1": {"Vzz_1e21_V_per_m2": 7.81, "asymmetry": 0.08}, "Y2": {"Vzz_1e21_V_per_m2": -0.62, "asymmetry": 0.44}, "Co1": {"Vzz_1e21_V_per_m2": 2.86, "asymmetry": 0.49, "Vzz_axis": "at 46° to its shortest bond (to Co)", "isotope": "59Co", "quadrupole_coupling_size_MHz": 29.1, "highest_NQR_line_MHz": 6.07}, "Co2": {"Vzz_1e21_V_per_m2": -3.38, "asymmetry": 0.23, "Vzz_axis": "along c", "isotope": "59Co", "quadrupole_coupling_size_MHz": 34.4, "highest_NQR_line_MHz": 7.32}, "Co3": {"Vzz_1e21_V_per_m2": 5.66, "asymmetry": 0.22, "Vzz_axis": "along b", "isotope": "59Co", "quadrupole_coupling_size_MHz": 57.5, "highest_NQR_line_MHz": 12.3}, "Co4": {"Vzz_1e21_V_per_m2": -3.61, "asymmetry": 0.09, "Vzz_axis": "at 60° to its shortest bond (to Co)", "isotope": "59Co", "quadrupole_coupling_size_MHz": 36.7, "highest_NQR_line_MHz": 7.85}, "Co5": {"Vzz_1e21_V_per_m2": 4.1, "asymmetry": 0.63, "Vzz_axis": "at 73° to its shortest bond (to Co)", "isotope": "59Co", "quadrupole_coupling_size_MHz": 41.7, "highest_NQR_line_MHz": 8.55}}}, "ground_state": {"method": "r²SCAN", "program": "dft", "energy_above_hull_meV_per_atom": 39, "magnetic_order": "ferromagnetic"}, "notes_on_the_results": {"notes": ["By Löwdin's projections, Co3's d orbitals hold 7.77 electrons, and dxy + dx²−y² − (dxz + dyz)/2 − dz² is +0.12, with z along the axis of Vzz; Co4's d orbitals hold 7.80 electrons, and dxy + dx²−y² − (dxz + dyz)/2 − dz² is +0.06, with z along the axis of Vzz; Co5's d orbitals hold 7.76 electrons, and dxy + dx²−y² − (dxz + dyz)/2 − dz² is +0.02, with z along the axis of Vzz. These counts move charge from anions to cations, so they compare only between sites with like neighbours, and to about 0.03 electron. A positive imbalance makes Vzz more positive, but uneven p orbitals, which aren't counted, often outweigh it.", "At Y1 and Y2, a coarser mesh of k-points may change the gradient by up to a quarter, or by 0.04 × 10²¹ V/m² where it is small.", "The remaining notes are on the crystal's structure and ground state.", "The crystal's relaxation began in space group P6_3/mmc with 24 atoms in the primitive cell, and didn't keep that symmetry."]}, "run_times": {"this_property": ["r²SCAN single point with electric field gradients, 2 runs (24 atoms, spin-polarised): 5.4 min (240 k-points) and 9.1 min (540 k-points) on 16 vCPUs (AMD EPYC).", "r²SCAN single point (24 atoms, 240 k-points, spin-polarised): 6.3 min on 16 vCPUs (AMD EPYC).", "Together these used 5.5 vCPU-hours."]}}